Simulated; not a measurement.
{"formula": "KAuPaTe3", "space_group": "Cmcm", "property": "relaxed structure and formation energy", "method": {"name": "r²SCAN+rVV10", "program": "dft", "known_error": "On compounds of Pa to Cm in our tests, with or without rVV10, it missed over 50 measured formation enthalpies by 0.07 to 0.08 eV per atom and 147 volumes by 2.2% on average. Its competing phases and elements may have used any of our builds. Put on one zero, their energies agreed within 0.13 meV per atom in nine of ten, but about one magnetic run in fifty ended in another state."}, "notes": ["A learned potential took the relaxation's first steps, and DFT finished it. No distortion of lower symmetry was looked for, except any that an order of spins or orbitals brings, so the crystal may be unstable against one.", "The values with spin–orbit coupling rest on a further run, with no atom moved and the spins started along c. All the others leave it out. With Pa to Cm we haven't tested the coupling's effect on the formation energy against measurement, and it can differ much between functionals and between programs.", "The hull is built from a list of measured and predicted phases of these elements, in the same method. Most of those were relaxed by a learned potential and then loosely by DFT, which in a few left the potential's cell as it was.", "In our tests the cohesive energies of 22 transition metals missed by 0.4 eV per atom on average, and a compound carries its elements' errors in proportion.", "In our tests the cohesive energies of Th to Cm missed by up to 1 eV per atom.", "A label such as Te1 counts that element's sites, in the structure's order.", "The formation energy is relative to bcc K, fcc Au, tetragonal Pa and trigonal Te.", "Our list of phases has no other structure of this formula, so none was compared.", "Few compounds of Pa have been made, so a missing competing phase is likelier than usual.", "A partly filled 5f shell has several states in r²SCAN, and a calculation can end in one that is up to 0.1 eV per atom above the lowest, with another gap and another ranking of the magnetic orders.", "The moments on protactinium are the spins alone, without the orbital moment, which opposes the spin and is usually as large or larger. The real moments on protactinium, and their order, may be quite different, or they may vanish.", "Protactinium has no stable isotope, so this crystal is radioactive.", "Its gap is called direct or indirect in the zone of the magnetic cell, which is twice as large as the crystal's primitive cell and folds its bands.", "With moments on an open 5f shell, the gap in r²SCAN+rVV10 was typically one to two thirds of HSE06's in our tests, both without spin–orbit coupling, which may narrow them.", "With spin–orbit coupling a gap in r²SCAN+rVV10 is usually too narrow, so it needn't be nearer the real one than the gap without.", "r²SCAN+rVV10 can choose the wrong magnetic order, or give one to a crystal that really has none."], "caution": "Some of these results are doubtful; see the notes after them.", "structure": {"cell": {"a": 4.411, "b": 15.417, "c": 11.431}, "sites": [["K", "4c", 0, 0.2431, 0.25], ["Au", "4c", 0, 0.5348, 0.25], ["Pa", "4a", 0, 0, 0], ["Te", "4c", 0, 0.9224, 0.25], ["Te", "8f", 0, 0.3633, 0.5526]], "relaxed_in": "r²SCAN+rVV10", "before_relaxation": {"source": "a calculated one from the Alexandria database", "space_group": "Cmcm", "cell": {"a": 4.374, "b": 16.136, "c": 11.404}, "sites": [["K", "4c", 0, 0.2408, 0.25], ["Au", "4c", 0, 0.5343, 0.25], ["Pa", "4a", 0, 0, 0], ["Te", "4c", 0, 0.924, 0.25], ["Te", "8f", 0, 0.3679, 0.5506]]}}, "values": {"formation_energy_eV_per_atom": -0.957, "energy_above_hull_meV_per_atom": 0, "cohesive_energy_eV_per_atom": 4.14, "band_gap_eV": 0.76, "gap_is_direct": true, "least_direct_gap_eV": 0.76, "density_g_per_cm3": 7.26, "volume_Å3_per_atom": 32.39, "magnetic_order": "antiferromagnetic", "kind_of_order_is_decided_in_this_method": true, "net_moment_μB_per_formula_unit": 0.0, "formation_energy_with_spin_orbit_eV_per_atom": -0.949, "band_gap_with_spin_orbit_eV": 0.6, "dimensions_of_bonding": 3, "is_polar": false, "nearest_neighbours_Å": {"Au–Te": 2.75, "Pa–Te": 3.1, "K–Te": 3.54}, "neighbours": {"K": "8 Te (2 at 3.54, 4 at 3.56 and 2 at 3.92 Å) and 2 Au at 3.90 Å", "Au": "4 Te (2 at 2.75 and 2 at 2.80 Å) and 4 Pa at 3.65 Å [AuTe₄ tetrahedron, angles 104 to 111°]", "Pa": "6 Te (2 at 3.10 and 4 at 3.11 Å) and 4 Au at 3.65 Å [PaTe₆ octahedron, angles 85 to 95°]", "Te1": "2 Au at 2.80 Å (104° apart), 2 Pa at 3.10 Å and 2 K at 3.54 Å", "Te2": "1 Au at 2.75 Å, 2 Pa at 3.11 Å and 3 K (2 at 3.56 and 1 at 3.92 Å)"}, "lowest_mixture_of_other_formulas": [{"formula": "KPa2Te6", "space_group": "Amm2", "share_of_atoms": 0.3, "formation_energy_eV_per_atom": -1.019, "structure_is_by_analogy": true}, {"formula": "KPa2Te5", "space_group": "I4/mcm", "share_of_atoms": 0.267, "formation_energy_eV_per_atom": -1.124, "structure_is_from": "Alexandria"}, {"formula": "K3PaTe4", "space_group": "P2/c", "share_of_atoms": 0.267, "formation_energy_eV_per_atom": -1.236, "structure_is_by_analogy": true}, {"formula": "Au", "share_of_atoms": 0.167}], "energy_above_that_mixture_meV_per_atom": -22}, "notes_on_the_results": {"notes": ["Through its 4 Te, Au shares edges with 4 Pa, and corners with 2 Au (Au–Te–Au 104°). Through its 6 Te, Pa shares edges with 4 Au and 2 Pa, and corners with 2 Pa (Pa–Te–Pa 135°). That count leaves out K.", "Spin–orbit coupling changes the gap by at most a third, and on average narrows the direct gaps by under a third of the least one, so the bands are taken not to be inverted by it. Its band edges weren't searched for again with spin–orbit coupling, so its gap with that may be too wide."]}, "run_times": {"relaxation_and_ground_state": ["The learned potential PET-MAD, first guess at the structure, which DFT may not use (12 atoms): 12 s on 4 vCPUs (Intel Xeon).", "r²SCAN+rVV10 single point, 2 runs (12 atoms): 12 s (120 k-points, light settings) and 47 s (24 k-points, spin-polarised) on 4 vCPUs.", "r²SCAN+rVV10 single point, 15 runs (spin-polarised): from 9 s (12 atoms, 144 k-points, light settings) to 3.1 min (24 atoms, 90 k-points, light settings) on 16 vCPUs, summing to 11 min.", "r²SCAN+rVV10 relaxation, 2 runs (spin-polarised, 6 steps): 42 s (12 atoms, 120 k-points) and 85 s (24 atoms, 36 k-points) on 16 vCPUs (AMD EPYC).", "r²SCAN+rVV10 single point with band energies, 4 runs (24 atoms, spin-polarised): from 32 s (20 k-points, bands at 15 k-points) to 3.5 min (60 k-points, bands at 20 k-points) on 16 vCPUs, summing to 7.9 min.", "r²SCAN+rVV10+SOC single point with band energies (24 atoms, 20 k-points, bands at 15 k-points): 1.9 min on 16 vCPUs (AMD EPYC).", "Together these used 6.1 vCPU-hours."]}}